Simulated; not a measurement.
{"formula": "LaGaSe2", "space_group": "Pmc2_1", "property": "spin–orbit splittings at the band edges", "method": {"name": "r²SCAN with spin–orbit coupling", "program": "dft", "known_error": "In our tests on 11 semiconductors with no atom heavier than tellurium, r²SCAN's split-off energies were typically 5% under the measured ones (in Carrier and Wei, arXiv:cond-mat/0403409), while its gaps are usually too narrow, and its spin splittings have had only one test against measurement (Sakano et al., arXiv:1205.3005)."}, "notes": ["The bands, and so the gap, were made self-consistent with spin–orbit coupling, with no atom moved.", "Coordinates of k are in the reciprocal axes of the conventional cell."], "caution": "The crystal's structure or ground state is in some doubt; see the notes after the results.", "structure": {"cell": {"a": 4.231, "b": 5.85, "c": 7.971}, "sites": [["La", "2a", 0, 0.1296, 0], ["Ga", "2b", 0.5, 0.4617, 0.1688], ["Se", "2a", 0, 0.374, 0.3599], ["Se", "2b", 0.5, 0.1204, 0.7198]], "relaxed_in": "r²SCAN+rVV10", "starting_structure": "a calculated one from the Alexandria database"}, "values": {"r²SCAN_gap_without_the_coupling_eV": 0.83, "r²SCAN_gap_with_the_coupling_eV": 0.82, "valence_top_at": "near k = (0.49, 0.5, 0)", "conduction_bottom_at": "near k = (0, 0.19, 0)", "valence_spin_splitting_meV": 2, "valence_spin_splitting_coefficient_α_eV_Å": 0.08, "conduction_spin_splitting_meV": 23}, "ground_state": {"method": "r²SCAN+rVV10", "program": "dft", "energy_above_hull_meV_per_atom": 37, "magnetic_order": "none"}, "notes_on_the_results": {"notes": ["Without the coupling, neither edge is a threefold level that lies clear of the other bands, so no split-off energy is given.", "Spins at the valence edge: the band's two branches lie 2.5 meV apart. The edge lies 0.015 Å⁻¹ from the zone-boundary point k = (0.5, 0.5, 0), where time reversal makes them meet, and under 1 meV higher than the band there. Near that point they part by 2αk, with a linear coefficient α of 0.08 eV Å along [1 0 0], under 0.05 along [0 1 0], and next to nothing at right angles to both. The spins circle round the point at right angles to k, in Rashba's pattern. Their component along any one axis makes up at most 77% of their squared length, with each direction of k weighted by its splitting squared. Rashba's pattern makes up 92% of the spins' squared length, with the same weights.", "Spins at the conduction edge: the band's two branches lie 23 meV apart, with their spins along [1 0 0]. The edge is a valley away from the k-points at which time reversal makes them meet, so it has no linear coefficient. Of such points the band comes nearest to the edge at Γ, 83 meV higher, near which its branches part by 2αk, with α of 0.13 eV Å along [0 1 0], 0.09 along [1 0 0], and next to nothing at right angles to both.", "The remaining notes are on the crystal's structure and ground state.", "Another structure of this formula, one from Alexandria in space group Pm, lies 9 meV per atom below the crystal.", "At its size, the gap in r²SCAN+rVV10 is typically 20 to 40% too narrow, by our tests, and can be under half the real one."]}, "run_times": {"this_property": ["r²SCAN single point, 2 runs (8 atoms): 5 s (48 k-points) and 15 s (200 k-points) on 4 vCPUs (AMD EPYC).", "r²SCAN single point with band energies (8 atoms, 120 k-points, bands at 140 k-points): 15 s on 16 vCPUs (Intel Xeon).", "r²SCAN single point with band energies, 2 runs (8 atoms, 120 k-points): 12 s (bands at 35 k-points) and 14 s (bands at 30 k-points) on 4 vCPUs (AMD EPYC).", "r²SCAN+SOC single point with band energies (8 atoms, 80 k-points, with a search for the band edges over many further k-points): 29 s on 16 vCPUs (AMD EPYC).", "Together these used 15 vCPU-minutes."]}}